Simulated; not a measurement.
{"formula": "IrAg2Ga8", "space_group": "C2/m", "property": "orbital make-up of the electronic states", "method": {"name": "r²SCAN, with Löwdin's projections of the states", "program": "our DFT code", "known_error": "In our tests on 61 crystals, our DFT code and VASP agreed within 0.05 eV on a centre and 1 point on a share nine times in ten, but another choice of orbitals often changes a share by 10 to 60% of itself, and typically moves a centre by 0.1 eV, or by 0.3 for an early metal's d and 0.7 for a metal's p."}, "notes": ["Our DFT code projects the states on free atoms' orbitals, made orthogonal by Löwdin's method, and our own script averages over energy, so counts and shares are approximate.", "A shell's centre is the mean energy of the middle 80% of its filled states, over all its element's atoms, and its marks are the means around their 10% and 90% points. Its count includes its share of the bonds, so a formally empty shell has one too.", "Energies are from the Fermi level, and states are counted down to −12 eV, or −17 for Ga 4s and Ga 4p. A shell may have gaps between its marks, so its centre is a mean and needn't be a level. Weight in a distant band can pull a mark far out, and the centre too.", "Densities of states are of both spins, and are converged to about 5%, except beside narrow peaks and in dips. Those at the Fermi level are averaged over about 0.1 eV, so beside a steep edge they take in its tail.", "The rest of the states lies in shells that aren't named, such as most elements' outer s, or in no orbital, as between the atoms. Most metals' empty p shells aren't projected on, so their neighbours' counts and shares take in part of that weight.", "These states are calculated without spin–orbit coupling, which would split Ir 5d."], "structure": {"cell": {"a": 17.232, "b": 4.267, "c": 5.324, "beta": 95.64}, "sites": [["Ir", "2a", 0, 0, 0], ["Ag", "4i", 0.3141, 0, 0.4454], ["Ga", "4i", 0.1117, 0, 0.3308], ["Ga", "4i", 0.1298, 0, 0.8187], ["Ga", "4i", 0.2905, 0, 0.9232], ["Ga", "4i", 0.4931, 0, 0.2609]], "relaxed_in": "r²SCAN", "starting_structure": "a calculated one from the Alexandria database"}, "values": {"filled_shells": {"Ir 5d": {"electrons_per_atom": 8.1, "centre_eV": -3.41, "lower_mark_eV": -5.7, "upper_mark_eV": -1.6}, "Ag 4d": {"electrons_per_atom": 9.7, "centre_eV": -5.54, "lower_mark_eV": -6.5, "upper_mark_eV": -4.3}, "Ga 4s": {"electrons_per_atom": 1.1, "centre_eV": -6.45, "lower_mark_eV": -10.1, "upper_mark_eV": -1.9}, "Ga 4p": {"electrons_per_atom": 2.0, "centre_eV": -4.13, "lower_mark_eV": -8.8, "upper_mark_eV": -0.9}}, "states_at_the_fermi_level_per_eV_per_atom": 0.24, "mean_states_per_eV_per_atom_in_ranges_from_the_fermi_level": {"−1.5 to 0 eV": 0.31, "−0.3 to 0 eV": 0.22, "0 to 0.3 eV": 0.28, "0 to 1.5 eV": 0.32}, "shares_at_the_fermi_level_percent": {"Ga 4p": 61, "Ga 4s": 18, "Ir 5d": 10, "Ag 4d": 4, "the rest": 8}, "states_at_the_fermi_level_per_eV_per_atom_of_its_element": {"Ir 5d": 0.25, "Ag 4d": 0.051, "Ga 4s": 0.058, "Ga 4p": 0.2}}, "ground_state": {"method": "r²SCAN", "program": "our DFT code", "energy_above_hull_meV_per_atom": 64, "magnetic_order": "none"}, "notes_on_the_results": {"notes": ["Within 1.5 eV of the Fermi level the density of states, per eV and atom and averaged over about 0.1 eV, is highest (0.46) at −1.40 eV. Within 1.5 eV of the Fermi level it is lowest (0.21) at −0.45 eV."]}, "run_times": {"this_property": ["Our DFT code, r²SCAN single point with density of states (11 atoms, 567 k-points, 3,328-point k-mesh for the density of states): 62 s on 16 vCPUs (AMD EPYC)."]}}